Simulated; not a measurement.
{"formula": "SrCd3O4", "space_group": "Cmmm", "property": "band gap", "method": {"name": "HSE06, without phonons or spin–orbit coupling, but for the values that name the coupling", "program": "dft", "known_error": "In our tests on 31 oxides and halides of Zn, Cd, Ga, In, Ge, Sn or Sb, HSE06's gap was nearly always narrower than the measured one, by 0.55 eV on average."}, "notes": ["Coordinates of k are in the reciprocal axes of the conventional cell."], "structure": {"cell": {"a": 6.768, "b": 9.601, "c": 3.43}, "sites": [["Sr", "2a", 0, 0, 0], ["Cd", "2b", 0.5, 0, 0], ["Cd", "4f", 0.25, 0.25, 0.5], ["O", "4h", 0.2612, 0, 0.5], ["O", "4i", 0, 0.2567, 0]], "relaxed_in": "r²SCAN", "starting_structure": "a calculated one, made by putting other elements into a structure from the Materials Project or the Crystallography Open Database and relaxing it with the learned potential PET-OMat"}, "values": {"band_gap_eV": 1.43, "gap_type": "direct", "valence_top_at": "Γ", "conduction_bottom_at": "Γ", "least_direct_gap_eV": 1.43, "band_gap_with_spin_orbit_eV": 1.43}, "ground_state": {"method": "r²SCAN", "program": "dft", "energy_above_hull_meV_per_atom": 22, "band_gap_eV": 0.66, "magnetic_order": "none"}, "notes_on_the_results": {"notes": ["The valence bands are as high at the zone-boundary point k = (0, 1, 0.5), to within 0.01 eV.", "Spin–orbit coupling doesn't change the gap in r²SCAN on this structure, and so is taken not to change HSE06's."]}, "run_times": {"this_property": ["HSE06 single point with band energies (8 atoms, 128 k-points, bands at 1 k-point): 15 s on 16 vCPUs (Intel Xeon).", "r²SCAN+SOC single point with band energies (8 atoms, 120 k-points, with a search for the band edges over many further k-points): 22 s on 16 vCPUs (Intel Xeon).", "Together these used 9.9 vCPU-minutes.", "Of these, the runs added for a study of the band edges with spin–orbit coupling (methods run: r²SCAN+SOC) used 5.9 vCPU-minutes.", "A calculation may also rest on runs that weren't added for it."]}}